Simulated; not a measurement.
{"formula": "Ti6Ta2Mo", "space_group": "P-3", "property": "Bader charges", "method": {"name": "r²SCAN, with Bader's analysis of the density", "program": "our DFT code", "known_error": "In our tests on over 100 crystals, our DFT code's and VASP's mean charges of an element differed by 0.01 e in the median, and by about 0.3 e at most, in perchlorates, where our DFT code's match a calculation with all the electrons."}, "notes": ["A Bader charge is not an oxidation state: in a salt it's usually smaller, and in an alloy it also counts how the atoms share the space.", "Our own script averages the atoms' charges, and gives any maximum of the density on a bond between two like atoms of a non-metal or metalloid to those atoms.", "Electrons between the atoms, as in an electride, count as an atom's unless the density has a maximum there.", "The values leave out spin–orbit coupling."], "structure": {"cell": {"a": 7.937, "c": 2.827}, "sites": [["Ti", "6g", 0.0075, 0.3255, 0.2684], ["Ta", "2d", "1/3", "2/3", 0.7742], ["Mo", "1a", 0, 0, 0]], "relaxed_in": "r²SCAN", "starting_structure": "a calculated one from the Alexandria database"}, "values": {"mean_charges_e": {"Ti": 0.83, "Ta": -1.64, "Mo": -1.69}, "mean_basin_volumes_Å3": {"Ti": 12.7, "Ta": 27.3, "Mo": 23.8}}, "ground_state": {"method": "r²SCAN", "program": "our DFT code", "energy_above_hull_meV_per_atom": 78, "magnetic_order": "none"}, "run_times": {"this_property": ["Our DFT code, r²SCAN single point with Bader charges (9 atoms, 648 k-points): 18 s on 16 vCPUs (AMD EPYC)."]}}